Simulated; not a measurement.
{"formula": "Na4BiSb3Te8", "space_group": "R-3m", "property": "relaxed structure and formation energy", "method": {"name": "r²SCAN+rVV10", "program": "dft"}, "notes": ["A learned potential took the relaxation's first steps, and DFT finished it. No distortion of lower symmetry was looked for, except any that an order of spins or orbitals brings, so the crystal may be unstable against one.", "The values with spin–orbit coupling rest on a further run, with no atom moved. All the others leave it out. In our tests on four compounds of Pb, formation energies lay 0.12 eV per atom below measured enthalpies on average without the coupling, and 0.03 below with it.", "The hull is built from a list of measured and predicted phases of these elements, in the same method. Most of those were relaxed by a learned potential and then loosely by DFT, which in a few left the potential's cell as it was.", "Without spin–orbit coupling, which lowers free atoms of Tl, Pb, Bi and Po, the cohesive energy is too high.", "A label such as Na1 counts that element's sites, in the structure's order.", "Our list of phases has no other structure of this formula, so none was compared.", "Without spin–orbit coupling, the gap in r²SCAN+rVV10 of a compound of Pb, Bi or Po can be far wider than the real one, as it is in PbTe and Bi₂Te₃.", "With spin–orbit coupling a gap in r²SCAN+rVV10 is usually too narrow, so it needn't be nearer the real one than the gap without."], "caution": "Some of these results are doubtful; see the notes after them.", "structure": {"cell": {"a": 8.792, "c": 22.501}, "sites": [["Na", "3a", 0, 0, 0], ["Na", "9e", 0.5, 0, 0], ["Bi", "3b", 0, 0, 0.5], ["Sb", "9d", 0.5, 0, 0.5], ["Te", "6c", 0, 0, 0.2446], ["Te", "18h", 0.1641, 0.8359, 0.0878]], "relaxed_in": "r²SCAN+rVV10", "before_relaxation": {"source": "a calculated one from the Alexandria database", "space_group": "R-3m", "cell": {"a": 8.899, "c": 22.904}, "sites": [["Na", "3a", 0, 0, 0], ["Na", "9e", 0.5, 0, 0], ["Bi", "3b", 0, 0, 0.5], ["Sb", "9d", 0.5, 0, 0.5], ["Te", "6c", 0, 0, 0.2433], ["Te", "18h", 0.1641, 0.8359, 0.0891]]}}, "values": {"formation_energy_eV_per_atom": -0.559, "energy_above_hull_meV_per_atom": 1, "cohesive_energy_eV_per_atom": 2.78, "band_gap_eV": 1.06, "density_g_per_cm3": 5.58, "volume_Å3_per_atom": 31.38, "magnetic_order": "none", "formation_energy_with_spin_orbit_eV_per_atom": -0.536, "band_gap_with_spin_orbit_eV": 0.75, "dimensions_of_bonding": 3, "is_polar": false, "nearest_neighbours_Å": {"Sb–Te": 3.08, "Bi–Te": 3.13, "Na–Te": 3.19}, "neighbours": {"Na1": "6 Te at 3.19 Å [NaTe₆ octahedron, angles 86 to 94°]", "Na2": "6 Te at 3.23 Å [NaTe₆ octahedron, angles 86 to 94°]", "Bi": "6 Te at 3.13 Å [BiTe₆ octahedron]", "Sb": "6 Te at 3.08 Å [SbTe₆ octahedron]", "Te1": "3 Sb at 3.08 Å and 3 Na at 3.23 Å", "Te2": "2 Sb at 3.08 Å, 1 Bi at 3.13 Å and 3 Na (1 at 3.19 and 2 at 3.23 Å)"}, "lowest_mixture_of_other_formulas": [{"formula": "NaSbTe2", "space_group": "R-3m", "share_of_atoms": 0.75, "formation_energy_eV_per_atom": -0.532, "structure_is_from": "the Materials Project"}, {"formula": "NaBiTe2", "space_group": "R-3m", "share_of_atoms": 0.25, "formation_energy_eV_per_atom": -0.643, "structure_is_from": "the Materials Project"}], "energy_above_that_mixture_meV_per_atom": 1}, "notes_on_the_results": {"notes": ["Through its 6 Te, Na1 shares edges with 6 Na and 6 Sb, and corners with 6 Bi. Through its 6 Te, Na2 shares edges with 6 Na, 2 Bi and 4 Sb, and corners with 6 Sb. Through its 6 Te, Bi shares edges with 6 Na and 6 Sb, and corners with 6 Na. Through its 6 Te, Sb shares edges with 6 Na, 2 Bi and 4 Sb, and corners with 6 Na.", "The formation energy is relative to bcc Na, rhombohedral Bi, rhombohedral Sb and trigonal Te.", "The relaxed crystal is itself among the listed phases, one from Alexandria.", "No moments survive from a start with parallel spins.", "Whether the band gap is direct is left open, since the calculated cell is nearly 4 copies of a smaller one, whose bands it folds together."], "on_the_method": {"known_error": "On compounds with a large volume per atom in our tests, it missed measured formation enthalpies by 0.06 eV per atom and volumes by 1.7% on average. Its competing phases and elements may have used any of our builds. Put on one zero, their energies agreed within 0.13 meV per atom in nine of ten, but about one magnetic run in fifty ended in another state."}}, "run_times": {"relaxation_and_ground_state": ["The learned potential PET-MAD, first guess at the structure, which DFT may not use (16 atoms): 16 s on 4 vCPUs (Intel Xeon).", "r²SCAN+rVV10 single point, 2 runs (16 atoms): 12 s (16 k-points) and 23 s (25 k-points, spin-polarised) on 4 vCPUs (Intel Xeon).", "r²SCAN+rVV10 single point (16 atoms, 108 k-points): 8 s on 16 vCPUs (Intel Xeon).", "r²SCAN+rVV10 relaxation (16 atoms, 25 k-points, 6 steps): 12 s on 16 vCPUs (Intel Xeon).", "r²SCAN+rVV10 single point with band energies, 5 runs (16 atoms, 25 k-points): from 9 s (bands at 15 k-points) to 27 s (bands at 55 k-points) on 16 vCPUs (Intel Xeon), summing to 75 s.", "r²SCAN+rVV10 single point with band energies (16 atoms, 25 k-points, bands at 8 k-points): 18 s on 4 vCPUs (Intel Xeon).", "r²SCAN+rVV10+SOC single point with band energies, 2 runs (16 atoms, 16 k-points): 15 s (with a search for the band edges over many further k-points) and 22 s (bands at 10 k-points) on 16 vCPUs (Intel Xeon).", "Together these used 40 vCPU-minutes."]}}